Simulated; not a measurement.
{"formula": "LiNbPt6", "space_group": "P4/mmm", "property": "relaxed structure and formation energy", "method": {"name": "r²SCAN", "program": "our DFT code", "known_error": "On alloys and other crystals with few anions or none in our tests, it missed measured formation enthalpies by 0.05 eV per atom and volumes by 1.5% on average. Its competing phases and elements may have used any of our builds. Put on one zero, their energies agreed within 0.13 meV per atom in nine of ten, but about one magnetic run in fifty ended in another state."}, "notes": ["A learned potential took the relaxation's first steps, and DFT finished it. No distortion of lower symmetry was looked for, except any that an order of spins or orbitals brings, so the crystal may be unstable against one.", "The values with spin–orbit coupling rest on a further run, with no atom moved. All the others leave it out. In our tests on six compounds, our DFT code and VASP differed by 0.01 eV per atom on average in the coupling's effect on the formation energy.", "The hull is built from a list of measured and predicted phases of these elements, in the same method. Most of those were relaxed by a learned potential and then loosely by DFT, which in a few left the potential's cell as it was.", "In our tests the cohesive energies of 22 transition metals missed by 0.4 eV per atom on average, and a compound carries its elements' errors in proportion.", "The states at the Fermi level are averaged over about 0.1 eV.", "A label such as Pt1 counts that element's sites, in the structure's order.", "The formation energy is relative to bcc Li, bcc Nb and fcc Pt."], "caution": "Some of these results are doubtful; see the notes after them.", "values": {"formation_energy_eV_per_atom": -0.627, "energy_above_hull_meV_per_atom": 23, "cohesive_energy_eV_per_atom": 5.89, "band_gap_eV": 0.0, "states_at_fermi_level_per_eV_per_atom": 0.66, "unenhanced_sommerfeld_coefficient_mJ_per_K2_per_mol_of_atoms": 1.56, "density_g_per_cm3": 17.64, "volume_Å3_per_atom": 14.94, "magnetic_order": "none", "formation_energy_with_spin_orbit_eV_per_atom": -0.607, "band_gap_with_spin_orbit_eV": 0.0, "states_at_fermi_level_with_spin_orbit_per_eV_per_atom": 0.65, "dimensions_of_bonding": 3, "is_polar": false, "nearest_neighbours_Å": {"Li–Pt": 2.75, "Pt–Pt": 2.75, "Nb–Pt": 2.77}, "neighbours": {"Li": "12 Pt (8 at 2.75 and 4 at 2.78 Å) [cuboctahedron]", "Nb": "12 Pt (8 at 2.77 and 4 at 2.78 Å) [cuboctahedron]", "Pt1": "8 Pt at 2.75 Å and 4 Li at 2.78 Å [cuboctahedron]", "Pt2": "8 Pt at 2.77 Å and 4 Nb at 2.78 Å [cuboctahedron]", "Pt3": "2 Li at 2.75 Å, 8 Pt (2 at 2.75, 2 at 2.77 and 4 at 2.78 Å) and 2 Nb at 2.77 Å [cuboctahedron]"}, "shortest_distances_of_other_pairs_Å": {"Li–Nb": 3.86, "Li–Li": 3.94, "Nb–Nb": 3.94}, "lowest_mixture_of_other_formulas": [{"formula": "LiPt3", "space_group": "Cmmm", "share_of_atoms": 0.5, "formation_energy_eV_per_atom": -0.47, "structure_is_from": "Alexandria"}, {"formula": "NbPt3", "space_group": "Pmmn", "share_of_atoms": 0.5, "formation_energy_eV_per_atom": -0.724, "structure_is_from": "the Materials Project"}], "energy_above_that_mixture_meV_per_atom": -31}, "structure": {"cell": {"a": 3.935, "c": 7.719}, "sites": [["Li", "1a", 0, 0, 0], ["Nb", "1b", 0, 0, 0.5], ["Pt", "1c", 0.5, 0.5, 0], ["Pt", "1d", 0.5, 0.5, 0.5], ["Pt", "4i", 0, 0.5, 0.2481]], "relaxed_in": "r²SCAN", "before_relaxation": {"source": "a calculated one from the Alexandria database", "space_group": "P4/mmm", "cell": {"a": 3.966, "c": 7.785}, "sites": [["Li", "1a", 0, 0, 0], ["Nb", "1b", 0, 0, 0.5], ["Pt", "1c", 0.5, 0.5, 0], ["Pt", "1d", 0.5, 0.5, 0.5], ["Pt", "4i", 0, 0.5, 0.2477]]}}, "notes_on_the_results": {"notes": ["The crystal lies 23 meV per atom above another structure of this formula, one built by analogy with a form of LiPaPt₆, in space group P4/mmm too but with its atoms arranged differently. That structure has a formation energy of −0.651 eV per atom and 15.0 Å³ per atom, and is listed with 8 atoms in its primitive cell. On its own mesh of k-points, that structure's gap is zero in r²SCAN.", "The relaxed crystal is itself among the listed phases, one from Alexandria.", "No lower state came from starting with parallel or opposed spins."]}, "run_times": {"relaxation_and_ground_state": ["The learned potential PET-MAD, first guess at the structure, which DFT may not use (8 atoms): 8 s on 4 vCPUs (Intel Xeon).", "Our DFT code, r²SCAN single point, 12 runs: from 5 s (8 atoms, 294 k-points, light settings) to 25 s (16 atoms, 196 k-points, spin-polarised, light settings) on 4 vCPUs (Intel Xeon), summing to 2.8 min.", "Our DFT code, r²SCAN relaxation (8 atoms, 294 k-points, 5 steps): 13 s on 4 vCPUs (Intel Xeon).", "Our DFT code, r²SCAN single point with band energies (8 atoms, 384 k-points, bands at 186 k-points): 24 s on 4 vCPUs (Intel Xeon).", "Our DFT code, r²SCAN single point with density of states (8 atoms, 144 k-points, 1,152-point k-mesh for the density of states): 20 s on 4 vCPUs (Intel Xeon).", "Our DFT code, r²SCAN+SOC single point with density of states (8 atoms, 144 k-points, 1,152-point k-mesh for the density of states): 14 s on 16 vCPUs (AMD EPYC).", "Together these used 19 vCPU-minutes."]}}